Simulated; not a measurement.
{"defect": "Ge in place of Si", "place": "3.5 Å into the amorphous SiO₂ from interface 1, Si(001) under SiO₂", "stack": "SiO₂ on Si(001) (model 2)", "series": ["Ge on the Si site of amorphous SiO₂ in a stack of SiO₂ on Si(001) (model 2), by its depth at interface 1, Si(001) under SiO₂"], "model": "The clean cell has 257 atoms and is 12.2 × 12.2 Å in the plane. It repeats 18 Å of Si and 12 Å of amorphous SiO₂, with no vacuum. In the plane the Si has r²SCAN's lattice constant (a = 5.444 Å). The film is one small, fully bonded network of about 2.2 g/cm³, which stands in for the glass. The channel's atoms with one, two and three bonds to O number 5, 4 and 3 at interface 1, and 3, 4 and 5 at interface 2. The cell is one of 48 networks that were annealed by switching bonds under a model of springs, with six H atoms on chosen sorts of site. The learned potential PET-MAD relaxed the lowest, and r²SCAN chose among eight for a low energy, a clean gap, a small field in the channel and a usual density. The cell was aged until 47 anneals and pushes with PET-MAD proposed nothing that r²SCAN put 0.01 eV lower. r²SCAN then relaxed its atoms and its period. A real interface has many local structures, and this is only one.", "method": "Plane-wave PAW DFT in our DFT code, with waves that fade out about a cutoff of 510 eV and end at 561, the one k-point (¼, ¼, ¼) and 0.01 eV of Gaussian smearing. The meta-GGA r²SCAN and the screened hybrid HSE06 each relaxed all the atoms, at a fixed lattice. The learned potential PET-MAD, which knows no charge, relaxed 78 starts near this site and proposed 15 forms. Rough neutral single points, and then the relaxed states' orbitals, suggested which charges could be stable with the Fermi level between about -1.6 and 2.7 eV on HSE06's scale below. No charge past ±4 was tried, nor past ±2 in a cell that differs from the clean one only by an O atom or an added H. r²SCAN relaxed the likeliest forms, and some that were built by rule, with the charge 0 or −1. In each charge that it held, it also relaxed any new form among the lowest two that another learned potential found from those forms and 32 or more distortions. That search had two rounds, whose starts and forms are counted together, repeats included. The second had more and other distortions, and handed up to twice as many forms to r²SCAN. HSE06 relaxed the lowest of them and further starts, with the charge 0. Each charge's lowest state was then solved again, in every functional, with a free spin and a search for lower electronic states. A charge counts only if it stays at the defect. Its periodic images are removed by this study's own solution of Komsa and Pasquarello's model, with a Gaussian charge and a fitted dipole between layers of calculated permittivity, lined up at the far atoms. As a check, HSE06 relaxed each state again in a cell of twice the area, without that search. A layer's band edges are calculated apart, in the same functional on a k-mesh, and lined up by the potential at its inner atoms. They are the bulk material's, and lack a thin layer's confinement, though a monolayer's are those of the lone sheet. A crystal's have r²SCAN's shift from spin–orbit coupling, which nothing else has, and a glass's lie in the tails of its bands. No energy has vibrations or temperature.", "known_errors": "Against 10 measured levels of dangling bonds at Si and SiC under SiO₂, HSE06 was 0.58 eV off on average (28% of the gap). That failed our check, as it did no better between like cases than predicting no change. On Si its +1/0 levels were on average 0.31 eV too low (28%), and its 0/−1 levels 0.13 eV too high (12%). On SiC those of a C adatom over a second-layer C, which may not be the measured centre, were 2.01 eV too high (62%). Against 46 measured levels of main-group defects in bulk crystals, placed in the middle of such stacks' channels, HSE06 gave a value for 43, and was 0.13 eV off on average (7% of the gap). That missed our marks, but beat predicting no change between like cases. Against 24 measured levels of transition metals placed likewise, HSE06 was 0.18 eV off on average (13% of the gap). That passed our check. Against 9 measured levels in insulators, which are less surely assigned, HSE06 gave a value for 7, and was 0.54 eV off on average (8% of the insulator's calculated gap), mostly too low. That missed our marks, but beat predicting no change between like cases. Against 36 measured valence offsets at insulators, HSE06 was 0.73 eV off on average (36% of their size), mostly too low. That missed our marks, but beat predicting no change between like cases. HSE06's isotropic hyperfine couplings were a median of 22% from 9 measured ones. That missed our marks, but beat predicting no change between like cases. This stack's HSE06 barrier for holes from Si into amorphous SiO₂, as a mean over its interfaces, is 0.73 eV (16%) under the median of 4 laboratories' measurements. This stack's HSE06 barrier for electrons from the valence edge of Si into amorphous SiO₂, as a mean over its interfaces, is 0.51 eV (12%) under the median of 2 laboratories' measurements. A 4×4 k-mesh moved r²SCAN's formation energies of seven defects by up to 0.03 eV (about 1%) in a stack on Si that is 12 Å wide, and a Si vacancy's by 0.18 eV (about 5%) in one of 11 Å. The search for forms had one round unless the method says two, and it can miss a lower one, above all in a glass. After one round, a harder search put some charge over 0.1 eV lower in r²SCAN in 18 of 70 random defects, by 0.55 eV on average (19% of those formation energies) and up to 1.3. After two, a third round did so in 8 of 50 others, by 0.47 eV on average (23% of those formation energies) and up to 1.0. A state with fewer than two unpaired electrons had our DFT code's light search for lower electronic states, and its standard one lowered none of 180 such states. In 139 defects, VASP's r²SCAN levels on the same structures differed by 0.02 eV on average (0.8% of the first layer's HSE06 gap).", "notes": ["Other charges were tried only in r²SCAN, which gave none that HSE06 took up. This cell can't show a shallow level.", "The defect may have further levels in its own layer's wider gap, since a charge whose orbital lies in the bands of Si can't be kept on it here.", "In the cell of twice the area, the stack rearranged far from the defect in charge 0, so that gives no check."], "conventions": "Edges, levels and orbitals count from each functional's own valence edge of Si, where that layer comes nearest to the defect. A formation energy has the Fermi level there, and exchanges atoms with Ge and Si. A solid element has its r²SCAN structure, a dense k-mesh, and no spin unless it's Cr, Mn, Fe, Co or Ni. Atoms keep their numbers in the clean stack. The near atoms' places count from the defect's centre, with z across the layers. Each is at its periodic image nearest that, so a bond may cross the cell's edge. An IAO charge is an atom's charge in our DFT code's intrinsic atomic orbitals.", "the_site_in_the_clean_stack_in_HSE06": {"atoms": [{"atom": "Si154", "bonds_angstrom": ["O 1.601", "O 1.605", "O 1.606", "O 1.613"], "bond_angles_degrees": [106.3, 107.2, 107.3, 108.5, 113.5, 114.2], "iao_charge": 1.85}]}, "band_edges_eV": {"HSE06": {"Si": {"valence": 0.0, "conduction": 1.13}, "amorphous SiO₂": {"valence": -3.77, "conduction": 3.71}}, "HISS": {"Si": {"valence": 0.0, "conduction": 1.41}, "amorphous SiO₂": {"valence": -4.26, "conduction": 4.28}}, "TASK": {"Si": {"valence": 0.0, "conduction": 1.0}, "amorphous SiO₂": {"valence": -3.52, "conduction": 4.98}}, "r²SCAN": {"Si": {"valence": 0.0, "conduction": 0.76}, "amorphous SiO₂": {"valence": -3.17, "conduction": 3.19}}, "G₀W₀ from HSE06, in the bulk crystal, on HSE06's scale, with no like correction to the defect's levels": {"known_error": "G₀W₀'s edges aren't shown to be better than the hybrids'. It has no vertex terms or vibrations, its gap of Si is 1.41 eV, or 26% over the 1.12 measured at room temperature, and a start from r²SCAN made seven crystals' gaps 6 to 15% narrower.", "Si": {"valence": -0.55, "conduction": 0.86}}}, "lowest held charges as the Fermi level rises through the gap of Si": {"HSE06": ["0"], "HISS": ["0"], "TASK": ["0"], "r²SCAN": ["0"]}, "charge_states": [{"charge": "0", "formation_energy_eV": {"HSE06": 2.74, "HISS": 3.03, "r²SCAN": 2.71}, "in_HSE06": {"net_spin_moment_mu_B": 0, "atoms": [{"atom": "Ge258", "bonds_angstrom": {"O189": 1.782, "O235": 1.829}, "bond_angles_degrees": [95.2], "iao_charge": 0.92}, {"atom": "Si128", "bonds_angstrom": {"O238": 1.634, "O191": 1.636, "Si119": 2.336, "Si114": 2.4}, "bond_angles_degrees": [104.8, 105.7, 107.4, 109.8, 112.6, 115.8], "iao_charge": 1.06, "iao_charge_in_the_clean_stack": 0.49}, {"atom": "Si131", "bonds_angstrom": {"O191": 1.621, "O221": 1.626, "O201": 1.642, "Si123": 2.382}, "bond_angles_degrees": [105.3, 106.9, 109.2, 109.3, 110.3, 115.5], "iao_charge": 1.46, "iao_charge_in_the_clean_stack": 1.05}], "new_bonds_angstrom": {"Si128–O191": 1.64, "Si131–O201": 1.64, "O189–Ge258": 1.78, "O235–Ge258": 1.83}, "broken_bonds_angstrom": {"Si128–Si131": 2.99}, "largest_move_of_a_host_atom_angstrom": {"within 5 Å": 1.88, "beyond": 1.67}, "included_correction_for_periodic_images_eV": 0.0, "near_atoms_angstrom": {"Ge258": [0.0, 0.0, 0.0], "O189": [-1.2, -0.31, -1.28], "O235": [-0.2, 1.82, -0.03], "O201": [1.78, -1.48, -1.62], "Si163": [0.24, 2.62, 1.29], "Si161": [-2.69, -0.05, -1.8], "O198": [1.71, 2.13, 1.75], "O236": [1.05, -3.07, 0.42], "O230": [-1.97, 0.02, 2.83], "O218": [-0.78, 2.34, 2.5], "Si7": [1.58, -3.02, -1.11], "O247": [-3.33, 1.25, -1.05], "O191": [1.17, 0.2, -3.54], "O200": [-1.87, -3.11, -1.26], "Si148": [-2.19, 1.63, 2.76], "Si131": [2.28, -0.88, -3.06], "O216": [-3.2, 2.01, 1.55], "O221": [3.64, -0.02, -2.83], "O238": [0.39, 2.56, -4.34], "Si128": [1.0, 1.14, -4.87], "Si123": [2.44, -2.65, -4.64], "Si119": [-0.7, 0.21, -6.17], "Si114": [3.01, 1.53, -6.12]}}, "higher_forms_without_the_electronic_search": {"r²SCAN": [{"eV_higher": 0.08, "net_spin_moment_mu_B": 0, "new_bonds_angstrom": {"Si128–O191": 1.64, "Si131–O201": 1.63, "O189–Ge258": 1.8, "O235–Ge258": 1.82}, "broken_bonds_angstrom": {"Si128–Si131": 3.02}}, {"eV_higher": 1.28, "net_spin_moment_mu_B": 0, "new_bonds_angstrom": {"O189–Ge258": 1.73, "O191–Ge258": 1.73, "O201–Ge258": 1.73, "O235–Ge258": 1.72}}]}}], "to_add_to_HSE06's_formation_energies_eV": {"with Si from amorphous SiO₂ that is in equilibrium with the element O": -8.58}, "charges_tried_and_not_held": {"r²SCAN": {"−1": "an electron lay in the stack's own empty states, wholly or in part"}}, "agreement_of_the_functionals": {"formation_energies_of_one_sign": "1 of 1"}, "run_times": ["r²SCAN relaxation in our DFT code (257 atoms): 65 s on 16 vCPUs (AMD EPYC).", "search of the defect's forms with the learned potential PET-MAD, 2 runs (257 atoms): 243 to 568 s each on 16 vCPUs (AMD EPYC).", "r²SCAN single point with a search for lower states in our DFT code (257 atoms): 113 s on 16 vCPUs (AMD EPYC).", "r²SCAN rough single points on the proposed forms in our DFT code, 5 runs (257 atoms): 31 to 173 s each on 16 vCPUs (AMD EPYC 9755, Intel Xeon 6975P-C, Intel Xeon Platinum 8488C).", "r²SCAN relaxation in our DFT code, 10 runs (257 atoms): 11 to 19 s each on one H100.", "relaxations with a learned potential, and not DFT, 2 runs (257 atoms): 11 to 24 s each on one shared H100.", "r²SCAN single point with a search for lower states in our DFT code (257 atoms): 12 s on one H100.", "HSE06 relaxation in our DFT code (257 atoms): 22 s on one H200.", "HSE06 single point with a search for lower states in our DFT code (257 atoms): 37 s on one H200.", "HSE06 relaxation in our DFT code, 2 runs (257 to 514 atoms): 21 to 109 s each on one H100.", "HSE06 single point with a search for lower states in our DFT code (257 atoms): 36 s on one H100.", "HISS single point with a search for lower states in our DFT code (257 atoms): 51 s on one H100.", "HISS single point with a search for lower states in our DFT code (257 atoms): 46 s on one H200.", "TASK single point with a search for lower states in our DFT code (257 atoms): 16 s on one H100.", "TASK single point with a search for lower states in our DFT code (257 atoms): 122 s on 16 vCPUs (AMD EPYC).", "HSE06 relaxation in our DFT code (514 atoms): 777 s on 60 vCPUs (Intel Xeon)."]}